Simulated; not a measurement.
{"formula": "Co5PdPt2", "space_group": "I4/mmm", "property": "orbital make-up of the electronic states", "method": {"name": "r²SCAN, with Löwdin's projections of the states", "program": "our DFT code", "known_error": "In our tests on 61 crystals, our DFT code and VASP agreed within 0.05 eV on a centre and 1 point on a share nine times in ten, but another choice of orbitals often changes a share by 10 to 60% of itself, and typically moves a centre by 0.1 eV, or by 0.3 for an early metal's d and 0.7 for a metal's p."}, "notes": ["Our DFT code projects the states on free atoms' orbitals, made orthogonal by Löwdin's method, and our own script averages over energy, so counts and shares are approximate.", "A shell's centre is the mean energy of the middle 80% of its filled states, over all its element's atoms, and its marks are the means around their 10% and 90% points. Its count includes its share of the bonds, so a formally empty shell has one too.", "Energies are from the Fermi level, and states are counted down to −12 eV. A shell may have gaps between its marks, so its centre is a mean and needn't be a level. Weight in a distant band can pull a mark far out, and the centre too.", "Densities of states are of both spins, and are converged to about 5%, except beside narrow peaks and in dips. Those at the Fermi level are averaged over about 0.1 eV, so beside a steep edge they take in its tail.", "The rest of the states lies in shells that aren't named, such as most elements' outer s, or in no orbital, as between the atoms. Most metals' empty p shells aren't projected on, so their neighbours' counts and shares take in part of that weight.", "These states are calculated without spin–orbit coupling, which would split Pt 5d.", "The remaining notes are on the crystal's structure and ground state.", "r²SCAN puts the magnetic metals Cr, Fe and Co too low in energy beside many of their compounds, so one that has been made can seem unstable, most of all where that element is among its competing phases.", "r²SCAN can give a metal moments that are too large, or that the real one lacks, and can choose the wrong order."], "values": {"filled_shells": {"Co 3d": {"electrons_per_atom": 7.7, "centre_eV": -2.73, "lower_mark_eV": -5.0, "upper_mark_eV": -0.7}, "Pd 4d": {"electrons_per_atom": 9.3, "centre_eV": -3.79, "lower_mark_eV": -6.1, "upper_mark_eV": -1.4}, "Pt 5d": {"electrons_per_atom": 9.0, "centre_eV": -3.86, "lower_mark_eV": -6.0, "upper_mark_eV": -1.3}}, "states_at_the_fermi_level_per_eV_per_atom": 0.94, "mean_states_per_eV_per_atom_in_ranges_from_the_fermi_level": {"−1.5 to 0 eV": 1.15, "−0.3 to 0 eV": 1.0, "0 to 0.3 eV": 0.79, "0 to 1.5 eV": 0.98}, "shares_at_the_fermi_level_percent": {"Co 3d": 75, "Pt 5d": 10, "Pd 4d": 4, "the rest": 12}, "states_at_the_fermi_level_per_eV_per_atom_of_its_element": {"Co 3d": 1.13, "Pd 4d": 0.32, "Pt 5d": 0.36}}, "structure": {"cell": {"a": 5.258, "c": 7.349}, "sites": [["Co", "2a", 0, 0, 0], ["Co", "8f", 0.25, 0.25, 0.25], ["Pd", "2b", 0, 0, 0.5], ["Pt", "4c", 0, 0.5, 0]], "relaxed_in": "r²SCAN", "starting_structure": "a calculated one from the Alexandria database"}, "ground_state": {"method": "r²SCAN", "program": "our DFT code", "energy_above_hull_meV_per_atom": 72, "magnetic_order": "ferromagnetic"}, "notes_on_the_results": {"notes": ["Within 1.5 eV of the Fermi level the density of states, per eV and atom and averaged over about 0.1 eV, is highest (1.83) at the lower end of that range. Within 1.5 eV of the Fermi level it is lowest (0.53) at the upper end of that range.", "The remaining notes are on the crystal's structure and ground state.", "The search of magnetic orders also led to another form, with space group I4mm and 12.76 Å³ per atom, which is 3 meV per atom lower."]}, "run_times": {"this_property": ["Our DFT code, r²SCAN single point with density of states (8 atoms, 10×10×10 k-mesh, 18×18×18 k-mesh for the density of states, spin-polarised): 61 s on 16 vCPUs (AMD EPYC)."]}}